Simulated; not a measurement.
{"formula": "Sr2CuGe", "space_group": "P2_1/m", "property": "plasma frequency and Fermi velocity", "method": {"name": "r²SCAN", "program": "The DFT code and BoltzTraP2 26.3.1", "known_error": "In our tests on 28 metals, its plasma frequencies missed the measured ones by 13% in the median and were mostly too high, most of all in the magnets Fe and FeSn, at 1.7 and 2.6 times the measured."}, "notes": ["BoltzTraP2 interpolated the bands from 248 irreducible k-points. The sums over the Fermi surface are at 300 K, without spin–orbit coupling. The plasma frequency is Drude's, unscreened. All electrons are taken to have one mean free path λ, which isn't calculated. Correlations that make electrons heavier are left out.", "These are the figures of the magnetic order that is given, and can change much with that order."], "caution": "The crystal's structure or ground state is in some doubt; see the notes after the results.", "values": {"plasma_frequency_eV": 2.09, "rms_fermi_velocity_1e5_m_per_s": 3.49, "resistivity_times_mean_free_path_1e-16_ohm_m2": 42.1, "lowest_plasma_frequency_eV": 1.2, "highest_plasma_frequency_eV": 2.92, "resistivity_times_mean_free_path_along_best_axis_1e-16_ohm_m2": 23.2, "resistivity_times_mean_free_path_along_worst_axis_1e-16_ohm_m2": 105, "spin_polarisation_of_current_percent": -27}, "structure": {"cell": {"a": 6.279, "b": 4.433, "c": 8.921, "beta": 109.81}, "sites": [["Sr", "2e", 0.2064, 0.25, 0.4199], ["Sr", "2e", 0.7098, 0.25, 0.9407], ["Cu", "2e", 0.2003, 0.25, 0.7637], ["Ge", "2e", 0.6574, 0.25, 0.286]], "relaxed_in": "r²SCAN", "starting_structure": "a calculated one from the Alexandria database"}, "ground_state": {"method": "r²SCAN", "program": "dft", "energy_above_hull_meV_per_atom": 95, "magnetic_order": "ferromagnetic", "kind_of_order_is_decided_in_this_method": false}, "notes_on_the_results": {"notes": ["The plasma frequency is 2.92 eV along b, 1.77 at 5° from a and 1.20 at 5° from the normal to the ab plane, with a root mean square of 2.09.", "The resistivity times λ is 23.2 × 10⁻¹⁶ Ω m² along b, 53.8 at 7° from a and 105 at 7° from the normal to the ab plane, with a harmonic mean of 42.1.", "The mean plasma frequency is 1.26 eV for the majority spin and 1.67 eV for the minority spin, which add in squares. In these sums the two spins have 0.20 and 0.21 states per eV and atom, with root-mean-square velocities of 3.01 and 3.89 × 10⁵ m/s. With one relaxation time, the current's spin polarisation is 27%, in favour of the minority spin.", "The remaining notes are on the crystal's structure and ground state.", "The magnetic order is undecided, since no order with opposed spins was tried. DFT often gives a metal weak moments that the real one lacks, so this one's may not be real."]}, "run_times": {"this_property": ["r²SCAN single point with band energies, 3 runs (8 atoms, 378 k-points, spin-polarised): from 31 s (bands at 248 k-points) to 37 s (bands at 320 k-points) on 16 vCPUs (AMD EPYC), summing to 1.7 min.", "BoltzTraP2, band interpolation and Boltzmann transport, 2 runs (8 atoms, 9 bands): 5 s (95 irreducible k-points) and 5 s (248 irreducible k-points) on 4 vCPUs (AMD EPYC).", "Together these used 28 vCPU-minutes."]}}